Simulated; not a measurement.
{"formula": "CrMn3Ga2C2", "space_group": "P3m1", "property": "altermagnetism and spin splitting", "method": {"name": "r²SCAN", "program": "dft", "known_error": "Its classing of a given order agreed with a second analysis for all 137 antiferromagnets in our tests, so it is as sure as the calculated order and structure."}, "notes": ["The remaining notes are on the crystal's structure and ground state.", "r²SCAN puts the magnetic metals Cr, Fe and Co too low in energy beside many of their compounds, so one that has been made can seem unstable, most of all where that element is among its competing phases.", "r²SCAN can give a metal moments that are too large, or that the real one lacks, and can choose the wrong order."], "values": {"is_altermagnet": false, "largest_spin_moment_within_a_sphere_μB": 2.6}, "structure": {"cell": {"a": 2.904, "c": 12.531}, "sites": [["Cr", "1a", 0, 0, 0], ["Mn", "1a", 0, 0, 0.3288], ["Mn", "1b", "1/3", "2/3", 0.4989], ["Mn", "1b", "1/3", "2/3", 0.827], ["Ga", "1a", 0, 0, 0.6632], ["Ga", "1b", "1/3", "2/3", 0.1638], ["C", "1c", "2/3", "1/3", 0.4132], ["C", "1c", "2/3", "1/3", 0.9156]], "relaxed_in": "r²SCAN", "starting_structure": "a calculated one from the Open Quantum Materials Database"}, "ground_state": {"method": "r²SCAN", "program": "dft", "energy_above_hull_meV_per_atom": 7, "magnetic_order": "antiferromagnetic"}, "notes_on_the_results": {"notes": ["In the calculated order, spins are parallel out to 3.99 Å, and opposed in all of the Mn2–Mn3 pairs at 4.11 Å and in none of the Cr–Mn1 pairs at 4.12 Å. An element's sites are numbered as they come in the structure. The real crystal's pattern can be another.", "It isn't an altermagnet, since a translation takes one spin's atoms to the other's, which makes the two spins' bands the same at every k-point. None of the orders that were searched is one."]}}